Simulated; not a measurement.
{"series": "CH2C(CH2)CH2O* → CH2C(CH2)CHO* + H*, on the clean faces of conductors", "what_changes": "the face", "about": "These values are gathered from the members' own records, and the series may have further members that aren't given here. A pair of members is compared in the methods that have both. The methods disagree on it if two put it in opposite orders, each by more than any stated margin, and it's otherwise too close to tell if one is within that margin. Signs are counted likewise. A percentage is null where the mean size is within the margin. Agreement between methods doesn't show that they're right.", "quantities": [{"quantity": "the reaction's energy, in eV", "methods_and_checks": ["Plane-wave PAW DFT. rev-vdW-DF2 made the structures and vibrations, from starts that learned potentials proposed, and r²SCAN+rVV10, optB88-vdW and RPBE are single points on those structures. optB88-vdW is close kin to rev-vdW-DF2, so their agreement shows little, and RPBE has no dispersion, so it binds large fragments too weakly. A star marks what is adsorbed. Each fragment is alone in its cell on a clean face, where a film that grows is crowded and rough. Energies are electronic, with no zero-point energy unless they say so. Against 9 binding energies of H, O and small molecules on Ru, Rh and Ir, derived from measurements, the mean absolute error was 0.33 eV (29% of the mean size) in rev-vdW-DF2, 0.49 (43%) in r²SCAN+rVV10, 0.33 (29%) in optB88-vdW and 0.29 (25%) in RPBE. In rev-vdW-DF2, all of them were too strong. RPBE's error is mostly that of NH₃ and two alkanes, which it binds too weakly or not at all. In rev-vdW-DF2, 7 differences between them of over 0.2 eV (0.61 on average) were 25% off, and 100% had the right sign. So rev-vdW-DF2 missed our pass mark (0.2 eV and 25%, with differences under 50% off and 85% right in sign). Trends between faces are barely tested. No measured case had a halogen, a precursor or a large ligand, or was on Mo or a compound."], "members": [{"member": "Ru(0001)", "rev-vdW-DF2": -0.38, "r²SCAN+rVV10": -0.37, "optB88-vdW": -0.42, "RPBE": -0.43}, {"member": "Ru(10-11)", "rev-vdW-DF2": -0.58, "r²SCAN+rVV10": -0.63, "optB88-vdW": -0.49, "RPBE": -0.46}], "agreement": {"margin": 0.05, "all methods but RPBE": {"on_each_member's_sign": {"agree": 2, "disagree": 0}, "on_each_pair's_order": {"agree": 1, "disagree": 0}}, "all methods": {"on_each_member's_sign": {"agree": 2, "disagree": 0}, "on_each_pair's_order": {"agree": 0, "disagree": 0, "too_close_to_tell": 1}}, "r²SCAN+rVV10 against rev-vdW-DF2": {"on_each_member's_sign": {"agree": 2, "disagree": 0}, "on_each_pair's_order": {"agree": 1, "disagree": 0}, "mean_difference": -0.02, "mean_absolute_difference_as_percent_of_the_mean_size": 6.3, "mean_absolute_difference_in_changes_between_members_as_percent_of_their_mean_size": 30.0}, "optB88-vdW against rev-vdW-DF2": {"on_each_member's_sign": {"agree": 2, "disagree": 0}, "on_each_pair's_order": {"agree": 1, "disagree": 0}, "mean_difference": 0.025, "mean_absolute_difference_as_percent_of_the_mean_size": 13.5, "mean_absolute_difference_in_changes_between_members_as_percent_of_their_mean_size": 65.0}, "RPBE against rev-vdW-DF2": {"on_each_member's_sign": {"agree": 2, "disagree": 0}, "on_each_pair's_order": {"agree": 0, "disagree": 0, "too_close_to_tell": 1}, "mean_difference": 0.035, "mean_absolute_difference_as_percent_of_the_mean_size": 17.7, "mean_absolute_difference_in_changes_between_members_as_percent_of_their_mean_size": 85.0}}}, {"quantity": "the barrier, as the rise from the reactants to the highest of them, the top and the products, in eV", "methods_and_checks": ["Plane-wave PAW DFT. rev-vdW-DF2 made the structures and vibrations, from starts that learned potentials proposed, and r²SCAN+rVV10, optB88-vdW and RPBE are single points on those structures. optB88-vdW is close kin to rev-vdW-DF2, so their agreement shows little, and RPBE has no dispersion, so it binds large fragments too weakly. A star marks what is adsorbed. Each fragment is alone in its cell on a clean face, where a film that grows is crowded and rough. Energies are electronic, with no zero-point energy unless they say so. Against 15 barriers of small molecules on Ru, Rh, Ir and NiAl, derived from measurements (three are those of functionals that match molecular beams, one of them RPBE), the mean absolute error was 0.41 eV (46% of the mean size) in rev-vdW-DF2, 0.50 (55%) in r²SCAN+rVV10, 0.35 (39%) in optB88-vdW and 0.16 (18%) in RPBE. On average rev-vdW-DF2 put the 7 from the gas 0.56 eV (77%) too low, the 5 splittings on the surface 0.29 eV (31%) too low and the 3 recombinations 0.28 eV (22%) too high. In rev-vdW-DF2, 29 differences between them of over 0.2 eV (0.87 on average) were 58% off, and 86% had the right sign. So rev-vdW-DF2 missed our pass mark (0.2 eV and 25%, with differences under 50% off and 85% right in sign). RPBE met it. Trends between faces are barely tested. No measured case had a halogen, a precursor or a large ligand, or was on Mo or a silicide."], "members": [{"member": "Ru(0001)", "rev-vdW-DF2": 0.43, "r²SCAN+rVV10": 0.47, "optB88-vdW": 0.38, "RPBE": 0.31}, {"member": "Ru(10-11)", "note": "The saddle's mode hardly changes the reacting C–H distance, so it's mainly another motion, such as a turn, a slide or an approach to the slab.", "rev-vdW-DF2": 0.43, "r²SCAN+rVV10": 0.47, "optB88-vdW": 0.44, "RPBE": 0.38}], "agreement": {"margin": 0.05, "all methods but RPBE": {"on_each_member's_sign": {"agree": 2, "disagree": 0}, "on_each_pair's_order": {"agree": 0, "disagree": 0, "too_close_to_tell": 1}}, "all methods": {"on_each_member's_sign": {"agree": 2, "disagree": 0}, "on_each_pair's_order": {"agree": 0, "disagree": 0, "too_close_to_tell": 1}}, "r²SCAN+rVV10 against rev-vdW-DF2": {"on_each_member's_sign": {"agree": 2, "disagree": 0}, "on_each_pair's_order": {"agree": 0, "disagree": 0, "too_close_to_tell": 1}, "mean_difference": 0.04, "mean_absolute_difference_as_percent_of_the_mean_size": 9.3, "mean_absolute_difference_in_changes_between_members_as_percent_of_their_mean_size": null}, "optB88-vdW against rev-vdW-DF2": {"on_each_member's_sign": {"agree": 2, "disagree": 0}, "on_each_pair's_order": {"agree": 0, "disagree": 0, "too_close_to_tell": 1}, "mean_difference": -0.02, "mean_absolute_difference_as_percent_of_the_mean_size": 7.0, "mean_absolute_difference_in_changes_between_members_as_percent_of_their_mean_size": null}, "RPBE against rev-vdW-DF2": {"on_each_member's_sign": {"agree": 2, "disagree": 0}, "on_each_pair's_order": {"agree": 0, "disagree": 0, "too_close_to_tell": 1}, "mean_difference": -0.085, "mean_absolute_difference_as_percent_of_the_mean_size": 19.8, "mean_absolute_difference_in_changes_between_members_as_percent_of_their_mean_size": null}}}]}